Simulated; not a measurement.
{"formula": "ZnAl4As4Se", "space_group": "R3m", "property": "elastic stiffness", "method": {"name": "r²SCAN, from the stresses under strains of about 1% with the atoms relaxed, at 0 K", "program": "dft", "known_error": "In our tests of r²SCAN on semiconductors and insulators without moments, the bulk modulus was typically 6% from the measured one (167 crystals), and the shear modulus 4%, mostly too high (57)."}, "notes": ["The constants are the independent ones, in Voigt's notation, with x along a and y in the plane of a and b.", "The first three moduli are a polycrystal's, as Hill's means of Reuss's and Voigt's bounds, and they give the sound speeds and the Debye temperature. The hydrostatic bulk modulus is a single crystal's, in the limit of zero pressure. The minimum conductivity is Cahill's estimate of what vibrations alone would carry in the same solid fully disordered, at high temperature, and isn't the crystal's.", "An elastically stable crystal can still have unstable vibrations.", "The remaining notes are on the crystal's structure and ground state.", "The gap in r²SCAN is typically 20 to 30% too narrow, by our tests."], "structure": {"cell": {"a": 4.014, "c": 49.143}, "sites": [["Zn", "3a", 0, 0, 0], ["Al", "3a", 0, 0, 0.1985], ["Al", "3a", 0, 0, 0.3984], ["Al", "3a", 0, 0, 0.5984], ["Al", "3a", 0, 0, 0.7984], ["As", "3a", 0, 0, 0.0488], ["As", "3a", 0, 0, 0.2489], ["As", "3a", 0, 0, 0.4487], ["As", "3a", 0, 0, 0.8487], ["Se", "3a", 0, 0, 0.6476]], "relaxed_in": "r²SCAN", "starting_structure": "a calculated one, made by putting other elements into a structure from the Materials Project or the Crystallography Open Database and relaxing it with the learned potential PET-OMat"}, "values": {"bulk_modulus_GPa": 73.2, "shear_modulus_GPa": 41.7, "young_modulus_GPa": 105, "poisson_ratio": 0.26, "elastically_stable": true, "elastic_constants_GPa": {"C11": 137, "C12": 45.4, "C13": 37.0, "C33": 146, "C44": 36.7, "C14": -12.5}, "density_g_per_cm3": 4.01, "hydrostatic_bulk_modulus_GPa": 73.2, "bulk_modulus_bounds_GPa": [73.2, 73.2], "shear_modulus_bounds_GPa": [39.4, 43.9], "universal_anisotropy_index": 0.56, "bulk_over_shear_modulus": 1.76, "young_moduli_along_x_y_z_GPa": [110, 110, 131], "linear_compressibilities_along_x_y_z_per_TPa": [4.56, 4.56, 4.54], "longitudinal_sound_speed_km_per_s": 5.67, "transverse_sound_speed_km_per_s": 3.22, "mean_sound_speed_km_per_s": 3.58, "debye_temperature_K": 376, "minimum_lattice_thermal_conductivity_W_per_m_K": 0.84}, "ground_state": {"method": "r²SCAN", "program": "dft", "energy_above_hull_meV_per_atom": 4, "magnetic_order": "none"}, "run_times": {"this_property": ["r²SCAN relaxation in a fixed cell for the elastic constants, 4 runs (10 atoms, 100 k-points): from 21 s to 40 s (both of those: 5 steps) on 16 vCPUs (AMD EPYC), summing to 1.9 min."]}}